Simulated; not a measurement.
{"formula": "BaSrAuGeSi2", "space_group": "Fmmm", "property": "optical response and colour of a metal", "method": {"name": "r²SCAN", "program": "dft", "known_error": "In our tests on 21 metals, its reflectance near 633 nm missed the measured one by 4 percentage points in the median, but by 19 to 28 in copper, TiN and AuAl₂, and in an earlier test by 38 in VN."}, "notes": ["The spectrum is that of independent particles, without local fields or spin–orbit coupling. The free electrons' damping isn't calculated, but taken as 0.1 eV. The transitions between bands are smeared by 0.1 eV, and their lifetimes, which would smooth peaks and dips, are left out.", "A reflectance is a flat surface's at normal incidence, and the colour is that of its mirror reflection in daylight. They and ε are means over polarisations. The film is free-standing and has that mean ε, and the sunlight is AM1.5G. The sphere is far smaller than the wavelength, and a value for a range is a mean over photon energy. The dip is the lowest clear local minimum from 390 to 750 nm, and its place is only rough.", "The lowest plasmon is taken as the first energy at which ε₁ rises through zero with an ε₂ under 2, or under 5 if that zero is sharp. The strongest peak of energy loss can lie far higher. Over 8 eV ε₁ often grazes zero, so the plasmon can be many eV wide, and another zero could have counted. Its energy hasn't been tested against measurement."], "values": {"unscreened_plasma_energy_of_free_electrons_eV": 1.62, "least_unscreened_plasma_energy_over_polarisations_eV": 1.24, "polarisation_of_plasmon_and_onset": "along a", "lowest_plasmon_eV": 12.02, "interband_onset_eV": null, "reflectance_percent": {"450 nm": 41, "550 nm": 42, "633 nm": 40, "650 nm": 40}, "permittivity_at_633_nm": {"ε1": 9.0, "ε2": 15}, "dip_in_reflectance": {"wavelength_nm": 670, "reflectance_percent": 40}, "interband_ε2": {"0.5 eV": 13, "0.75 eV": 19, "1 eV": 16, "1.25 eV": 14, "1.5 eV": 15, "2 eV": 15, "3 eV": 12, "5 eV": 6.8}, "colour_CIELAB": {"L*": 71, "a*": -2, "b*": 0, "C*": 2}, "sunlight_absorbed_by_an_opaque_piece_percent": 57, "daylight_through_a_10_nm_film_percent": 29, "width_of_hyperbolic_range_eV": 0.0, "absorption_of_a_small_sphere_in_water_um2_per_um3": {"400 to 700 nm": 12, "700 to 1350 nm": 5.7}, "mean_interband_ε2_from_800_to_2500_nm": 16}, "structure": {"cell": {"a": 8.54, "b": 9.741, "c": 14.719}, "sites": [["Ba", "8h", 0, 0.2459, 0], ["Sr", "8f", 0.25, 0.25, 0.25], ["Au", "8i", 0, 0, 0.3367], ["Ge", "8i", 0, 0, 0.1639], ["Si", "16n", 0.2489, 0, 0.0814]], "relaxed_in": "r²SCAN", "starting_structure": "a calculated one from the Open Quantum Materials Database"}, "ground_state": {"method": "r²SCAN", "program": "dft", "energy_above_hull_meV_per_atom": 17, "magnetic_order": "none"}, "notes_on_the_results": {"notes": ["The free electrons' plasma energy is 1.62 eV (1.9 along a, 1.2 along b and 1.7 along c). The plasmon is given for light polarised along a, where the crystal conducts best. That polarisation's ε₁ first rises through zero at 0.35 eV, but with an ε₂ of 18 that is too damped to count as a plasmon. The lowest zero that is sharp, or has little loss, is the plasmon at 12.02 eV.", "Up to 8 eV, the mean ε₂ of the transitions between bands has a local peak of 21 at 0.8 eV. For light polarised along a, the ε₂ of the transitions between bands is already over 1 at 0.3 eV, the lowest energy that is looked at, so no onset is given. A clear window, in which it stays under 1 just above the plasmon, is looked for only where the plasmon lies under 5 eV.", "At 633 nm, by axis, ε is 9.4 + 20i along a, 5.7 + 3.4i along b and 12 + 22i along c. Depending on the polarisation, it reflects 49% along a, 21% along b and 50% along c, a contrast of 29 points.", "The absorption of a small sphere of it in water has no strong, clear peak between 0.5 and 5 eV, but rises to 72 μm² per μm³ by 5 eV. The sphere's plasmon needs ε₁ near −3.5 and a small ε₂.", "From 3.31 eV to 6.11 eV, ε₁ is negative for one polarisation and positive for another, and that is the widest of several such stretches. But to count as hyperbolic it has to be larger in size than ε₂ in both, and no such range is 0.05 eV wide. Within that stretch it comes nearest at 3.96 eV, where ε is −3.3 + 11i along a, 5.5 + 7.9i along b and −5.3 + 9.4i along c."]}, "run_times": {"this_property": ["r²SCAN single point with independent-particle optics (12 atoms, 180 k-points, 167 bands, k·p interpolation between the k-points): 2.5 min on 4 vCPUs (AMD EPYC)."]}}